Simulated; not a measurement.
{"fragment": "TiCp2", "formula": "TiC10H10", "abbreviations": {"Cp": "cyclopentadienyl, C5H5"}, "face": "TiSi(210)", "about": "Part of a network of reactions for the thermal atomic layer deposition of TiSi on itself. The slab was cut from the crystal at rev-vdW-DF2's lattice (a = 6.520, b = 3.632, c = 4.994 Å), and is 8.2 Å thick, with its lowest 56% of atoms held and Si outermost. In rev-vdW-DF2 it had the lowest surface energy of 38 endings of 9 low-index faces that aren't polar, each in its smallest cell, at chemical potentials midway between those of the film's equilibria with its two neighbouring solids. In rev-vdW-DF2's tests of this slab with Cl, CO and an adatom, a finer k-mesh than the energies' moved an energy of adsorption by up to 0.005 eV (0.3%), a wider cell (where the site was the same) by 0.006 eV (0.4%), and more held layers by 0.03 eV (1.6%), where the percentages are of those energies' mean size.", "method": "Plane-wave PAW DFT. rev-vdW-DF2 made the structures and vibrations, from starts that learned potentials proposed, and r²SCAN+rVV10, optB88-vdW and RPBE are single points on those structures. optB88-vdW is close kin to rev-vdW-DF2, so their agreement shows little, and RPBE has no dispersion, so it binds large fragments too weakly. A star marks what is adsorbed. Each fragment is alone in its cell on a clean face, where a film that grows is crowded and rough. Energies are electronic, with no zero-point energy unless they say so. The slab is Ti64Si64, with its lowest 72 atoms held, in a cell of 1.95 nm² by 27.5 Å, with a dipole correction. Its k-mesh is 2×2 shifted for structures and 2×2 shifted for energies, which are extrapolated from a Gaussian smearing of 0.2 eV. Each energy had a search for lower electronic states. rev-vdW-DF2's also tested for a magnet, and the other methods have spin only where it found one. Free molecules and solids were relaxed in rev-vdW-DF2 too, in cells and meshes of their own, and each method has one cutoff for them and the slab. Atoms count as bonded within 1.22 times the sum of their covalent radii plus 0.1 Å, and hollows of different stacking aren't told apart. Wavenumbers are with the slab held still, so by the reduced mass the stretch of a bond to one of its atoms is too low, by up to about half where that atom is much the lighter.", "search": "The learned potential PET-MAD relaxed 112 starts, which were made by docking it at random sites. It then tried 96 changes to the lowest. Another learned potential relaxed 144 more starts. DFT relaxed 5 of the proposed structures. Its state came from none of those searches' starts, but from a second search or a saddle's descent.", "known_errors": ["Against 9 binding energies of H, O and small molecules on Ru, Rh and Ir, derived from measurements, the mean absolute error was 0.33 eV (29% of the mean size) in rev-vdW-DF2, 0.49 (43%) in r²SCAN+rVV10, 0.33 (29%) in optB88-vdW and 0.29 (25%) in RPBE. In rev-vdW-DF2, all of them were too strong. RPBE's error is mostly that of NH₃ and two alkanes, which it binds too weakly or not at all. In rev-vdW-DF2, 7 differences between them of over 0.2 eV (0.61 on average) were 25% off, and 100% had the right sign. So rev-vdW-DF2 missed our pass mark (0.2 eV and 25%, with differences under 50% off and 85% right in sign). Trends between faces are barely tested. No measured case had a halogen, a precursor or a large ligand, or was on Mo or a compound.", "In all 26 whole reactions that were checked against tabulated enthalpies (of metal halides, carbonyls and RuO₄), all four methods put the way from the gaseous precursor to the film too far uphill, by a mean 1.6 to 1.9 eV a molecule (47% to 57% of the mean size). Their spread doesn't show this error, and how it's shared among the steps is unknown.", "A random 75 early fragments were searched again, about three times as hard and from another seed. In rev-vdW-DF2 that found a state over 0.1 eV lower (3% of a mean formation energy) in 6 of them, by at most 0.8 eV. The larger ones among them had had about 50 to 65 starts on PET-MAD, where later ones have 112."], "first_starts_that_became_something_else_on_PET-MAD": {"TiH(cyclo[CCHCHCHCH])(Cp)*": 1}, "formation_energy_eV": {"reaction": "Ti(solid) + 10 CH4(g) → TiCp2* + 15 H2(g)", "rev-vdW-DF2": 8.99, "r²SCAN+rVV10": 10.24, "optB88-vdW": 8.95, "RPBE": 12.09, "range": "3.14 eV, 31% of their mean size (1.29 eV without RPBE)", "signs": "agree"}, "in_rev-vdW-DF2": {"bonded": "Ti to 2 Si and 3 Ti; C to 1 Ti (×6); H to 1 Ti", "bonds_to_the_slab_Å": {"Ti1–Si(s)": [2.48, 2.85], "Ti1–Ti(s)": [2.97, 3.09, 3.39], "C2–Ti(s)": [2.42], "C4–Ti(s)": [2.38], "C6–Ti(s)": [2.35], "C8–Ti(s)": [2.36], "C10–Ti(s)": [2.44], "C14–Ti(s)": [2.52], "H15–Ti(s)": [2.11]}, "own_bonds_Å": {"Ti1–C4": 2.56, "C2–C4": 1.43, "Ti1–C6": 2.43, "C4–C6": 1.43, "C6–C8": 1.43, "C2–C10": 1.41, "C8–C10": 1.42, "Ti1–C12": 2.38, "Ti1–C14": 2.29, "C12–C14": 1.44, "Ti1–C16": 2.35, "C14–C16": 1.44, "Ti1–C18": 2.41, "C16–C18": 1.41, "Ti1–C20": 2.43, "C12–C20": 1.41, "C18–C20": 1.43}, "bader_charge_e": -0.01, "bader_charges_e": {"Ti1": 1.24, "C2": -0.13, "C4": -0.25, "C6": -0.27, "C8": -0.14, "C10": -0.12, "C12": -0.14, "C14": -0.29, "C16": -0.15, "C18": -0.14, "C20": -0.14}, "work_function_eV": {"clean": 4.58, "with_it": 3.88}, "d_band_centre_of_the_bonded_atoms_when_clean_eV": 1.03, "moment_of_the_cell_μB": 0.75, "largest_move_of_a_slab_atom_Å": 0.76, "wavenumbers_cm-1": "61 89 99 110 128 137 155 181 208 237 270 292 306 314 348 559 570 588 595 694 722 769 792 794 803 811 815 823 840 852 883 898 921 971 979 1003 1035 1041 1047 1058 1059 1101 1112 1214 1233 1317 1336 1341 1367 1400 1401 1405 1424 2780 3012 3093 3117 3125 3128 3137 3137 3141 3149", "poses_and_their_eV_above_it_on_the_structures_mesh": [["Ti to 2 Si and 3 Ti; C to 1 Ti (×6); H to 1 Ti", 0.0], ["Ti to 1 Si; C to 1 Ti; H to 1 Ti (×2)", 0.08], ["Ti to 1 Si; H to 1 Ti (×2); C to 1 Ti", 0.08], ["Ti to 1 Si and 1 Ti; C to 1 Ti; H to 1 Ti", 0.19]], "structure_Å": "Ti1 0.00 0.00 1.62; C2 3.58 -1.21 2.28; H3 4.50 -0.64 2.31; C4 2.28 -0.69 2.55; H5 2.09 0.34 2.87; C6 1.36 -1.79 2.53; H7 0.33 -1.82 2.92; C8 2.10 -2.97 2.22; H9 1.70 -3.98 2.18; C10 3.47 -2.61 2.12; H11 4.30 -3.29 1.96; C12 -2.08 0.44 2.69; H13 -3.00 -0.01 2.33; C14 -1.49 1.65 2.18; H15 -2.05 2.44 1.64; C16 -0.31 1.90 2.96; H17 0.34 2.77 2.86; C18 -0.16 0.83 3.88; H19 0.65 0.71 4.60; C20 -1.24 -0.07 3.70; H21 -1.41 -0.99 4.25; Si(s) -0.11 -0.13 -0.86; Ti(s) 1.66 1.73 -0.79; Ti(s) 2.18 -1.56 0.34; Ti(s) -1.41 1.96 -0.31; Si(s) -0.42 -2.34 0.04"}, "notes_on_the_results": {"doubts": ["It moves an atom of the slab by 0.76 Å, so it doesn't simply lie on the face as that was cut."]}, "run_times": ["a search for a fragment's poses with the learned potential PET-MAD (149 atoms): 1,267 s on 16 vCPUs (Intel Xeon).", "relaxations with a learned potential, and not DFT (149 atoms): 45 s on one shared H100.", "rev-vdW-DF2 relaxation of a slab, 6 runs (128 to 149 atoms): 98 to 3,600 s each on 16 vCPUs (AMD EPYC, Intel Xeon).", "rev-vdW-DF2 single point on a slab, with a search for lower electronic states, 4 runs (128 to 149 atoms): 168 to 635 s each on 16 vCPUs (AMD EPYC, Intel Xeon).", "r²SCAN+rVV10 single point on a slab, with a search for lower electronic states, 2 runs (128 to 149 atoms): 363 to 695 s each on 16 vCPUs (AMD EPYC, Intel Xeon).", "optB88-vdW single point on a slab, with a search for lower electronic states, 2 runs (128 to 149 atoms): 154 to 838 s each on 16 vCPUs (Intel Xeon).", "RPBE single point on a slab, with a search for lower electronic states, 2 runs (128 to 149 atoms): 49 to 251 s each on 16 vCPUs (AMD EPYC).", "rev-vdW-DF2 force constants of an adsorbate by finite differences in the DFT code, 4 runs (149 atoms): 1,951 to 3,112 s each on 16 vCPUs (AMD EPYC)."]}